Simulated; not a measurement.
{"formula": "FeIn2O4", "space_group": "I4_1/amd", "property": "phonon spectrum", "method": {"name": "harmonic phonons by finite displacements in r²SCAN+U", "program": "The DFT code for the forces and phonopy 4.13 for the interpolation, with our own scripts for the force constants and sums", "known_error": "In our tests of r²SCAN on magnetic insulators, mostly with a U, the highest optical frequency at Γ, without any longitudinal shift, was typically 1% from the measured one and at worst 35% (17 crystals), and the entropy, which lacks the spins' part, up to 22% too low (4)."}, "notes": ["The force constants are from frozen waves at 4 distinct wavevectors, on a superlattice that is at least 12 Å across.", "The LO–TO splitting is from Born charges and ε∞ found by perturbation theory with PBEsol+U, on the crystal as relaxed in PBEsol+U, with a U of 3.5 eV on Fe, so the longitudinal modes and the highest frequency are less sure than the rest.", "The sums over the modes are given whether or not the crystal survives to each temperature, and leave out anharmonicity, thermal expansion and the spins' part.", "An instability between the calculated wavevectors could be missed, as could a weak one to a uniform strain.", "The Debye temperature is that of a Debye spectrum with the same mean frequency, and can lie far from the usual one, which rests on the sound waves.", "The dispersion's lines are in the reciprocal axes of the conventional cell, and run from Γ up to the wave that doubles the primitive cell. A point with * is interpolated, which is least sure for the lowest branches, and can make a real mode imaginary. At ζ = 0 the longitudinal modes have their shift for that direction.", "Wavevectors q are in the reciprocal axes of the conventional cell.", "The remaining notes are on the crystal's structure and ground state.", "In our tests on oxides, the gap in r²SCAN with a U missed measured ones by 0.5 eV on average, and was about as often too wide as too narrow.", "r²SCAN+U can choose the wrong magnetic order, or give one to a crystal that really has none."], "caution": "The crystal's structure or ground state is in some doubt; see the notes after the results.", "values": {"has_imaginary_modes": false, "highest_frequency_cm-1": 596, "optical_frequencies_at_gamma_cm-1": [82, 82, 86, 117, 117, 146, 146, 160, 164, 169, 194, 245, 245, 269, 301, 321, 322, 322, 323, 331, 344, 344, 360, 360, 363, 391, 391, 402, 425, 446, 446, 470, 473, 475, 516, 518, 518, 573, 596], "frequencies_at_zone_boundary_cm-1": {"q = (1/2, 0, 1/2)": [57, 70, 78, 87, 101, 117, 119, 137, 148, 163, 168, 175, 176, 205, 214, 225, 241, 281, 311, 321, 344, 350, 361, 363, 374, 380, 399, 400, 401, 424, 429, 435, 436, 470, 476, 481, 499, 503, 543, 546, 584, 584], "q = (0, 0, 1)": [74, 74, 83, 83, 128, 128, 131, 131, 154, 154, 181, 181, 196, 196, 201, 201, 248, 248, 317, 317, 341, 341, 364, 364, 370, 370, 421, 421, 433, 433, 443, 443, 443, 443, 480, 480, 495, 495, 550, 550, 576, 576], "q = (1/2, 1/2, 0)": [78, 78, 94, 94, 128, 128, 135, 135, 147, 147, 169, 169, 184, 184, 223, 223, 245, 245, 324, 324, 355, 355, 370, 370, 376, 376, 412, 412, 435, 435, 439, 439, 465, 465, 471, 471, 498, 498, 551, 551, 561, 561]}, "dispersion_cm-1": {"(ζ, 0, 0)": {"ζ = 0": [0, 0, 0, 82, 82, 86, 117, 134, 146, 146, 160, 164, 169, 194, 245, 256, 269, 301, 321, 322, 322, 323, 331, 344, 360, 360, 363, 391, 391, 402, 425, 433, 446, 470, 473, 475, 516, 518, 518, 550, 573, 596], "ζ = 1/2*": [53, 81, 87, 91, 104, 120, 122, 127, 141, 145, 175, 182, 183, 192, 219, 235, 238, 275, 311, 340, 341, 344, 357, 363, 369, 373, 394, 406, 411, 418, 438, 443, 448, 466, 468, 475, 500, 504, 539, 561, 564, 585], "ζ = 1": [74, 74, 83, 83, 128, 128, 131, 131, 154, 154, 181, 181, 196, 196, 201, 201, 248, 248, 317, 317, 341, 341, 364, 364, 370, 370, 421, 421, 433, 433, 443, 443, 443, 443, 480, 480, 495, 495, 550, 550, 576, 576]}, "(ζ, ζ, 0)": {"ζ = 0": [0, 0, 0, 82, 82, 86, 117, 134, 146, 146, 160, 164, 169, 194, 245, 256, 269, 301, 321, 322, 322, 323, 331, 344, 360, 360, 363, 391, 391, 402, 425, 433, 446, 470, 473, 475, 516, 518, 518, 550, 573, 596], "ζ = 1/4*": [55, 58, 85, 91, 100, 102, 116, 137, 140, 143, 159, 176, 178, 183, 238, 241, 251, 283, 323, 325, 334, 343, 352, 359, 363, 385, 388, 405, 408, 408, 414, 448, 462, 463, 465, 468, 510, 513, 525, 549, 568, 589], "ζ = 1/2": [78, 78, 94, 94, 128, 128, 135, 135, 147, 147, 169, 169, 184, 184, 223, 223, 245, 245, 324, 324, 355, 355, 370, 370, 376, 376, 412, 412, 435, 435, 439, 439, 465, 465, 471, 471, 498, 498, 551, 551, 561, 561]}, "(0, 0, ζ)": {"ζ = 0": [0, 0, 0, 82, 82, 86, 117, 117, 146, 146, 160, 164, 169, 194, 245, 245, 269, 301, 321, 322, 322, 323, 331, 344, 344, 360, 360, 391, 391, 402, 425, 437, 446, 446, 470, 475, 516, 518, 518, 571, 573, 596], "ζ = 1/2*": [54, 54, 83, 83, 101, 106, 132, 132, 142, 145, 145, 155, 172, 216, 231, 231, 250, 285, 319, 319, 332, 332, 352, 352, 365, 377, 377, 398, 398, 416, 443, 443, 444, 453, 463, 471, 511, 511, 526, 569, 571, 592], "ζ = 1": [74, 74, 83, 83, 128, 128, 131, 131, 154, 154, 181, 181, 196, 196, 201, 201, 248, 248, 317, 317, 341, 341, 364, 364, 370, 370, 421, 421, 433, 433, 443, 443, 443, 443, 480, 480, 495, 495, 550, 550, 576, 576]}}, "density_of_states": {"bin_width_cm-1": 40, "percent_of_modes": [0, 4, 10, 11, 8, 7, 3, 2, 10, 10, 10, 11, 6, 4, 5]}, "mean_frequency_cm-1": 314, "mean_frequency_by_element_cm-1": {"Fe": 169, "In": 178, "O": 419}, "debye_temperature_of_the_mean_frequency_K": 602, "widest_gap_cm-1": 10, "branch_groups": [{"branches": 18, "range_cm-1": [0, 301], "kinetic_energy_percent": {"In": 61, "Fe": 32}}, {"branches": 18, "range_cm-1": [311, 484], "kinetic_energy_percent": {"O": 94}}, {"branches": 6, "range_cm-1": [493, 596], "kinetic_energy_percent": {"O": 96}}], "zero_point_energy_meV_per_atom": 58.4, "vibrational_free_energy_meV_per_atom": {"50 K": 58, "100 K": 56, "200 K": 46, "298 K": 28, "600 K": -65, "1000 K": -246}, "vibrational_entropy_J_per_K_mol_atoms": {"50 K": 1.5, "100 K": 5.5, "200 K": 14.1, "298 K": 21.4, "600 K": 36.9, "1000 K": 49.2}, "isochoric_heat_capacity_J_per_K_mol_atoms": {"50 K": 3.4, "100 K": 8.5, "200 K": 16.4, "298 K": 20.1, "600 K": 23.6, "1000 K": 24.4}, "isochoric_specific_heat_at_298_K_J_per_g_K": 0.403, "mean_on_site_force_constant_N_per_m": {"Fe": 113, "In": 282, "O": 175}, "rms_displacement_along_one_axis_at_298_K_Å": {"Fe": 0.09, "In": 0.07, "O": 0.077}, "rms_displacement_along_one_axis_at_0_K_Å": {"Fe": 0.046, "In": 0.033, "O": 0.054}, "rms_displacement_by_axis_at_298_K_Å": {"Fe": {"c": 0.072, "perpendicular to c": 0.097}, "In": {"c": 0.069, "perpendicular to c": 0.071}, "O": {"c": 0.076, "perpendicular to c": 0.078}}}, "structure": {"origin_choice": 2, "cell": {"a": 6.308, "c": 9.142}, "sites": [["Fe", "4a", 0, 0.75, 0.125], ["In", "8d", 0, 0, 0.5], ["O", "16h", 0, 0.0119, 0.261]], "relaxed_in": "r²SCAN+U (U = 2.5 eV on Fe)", "starting_structure": "a calculated one from the Open Quantum Materials Database"}, "ground_state": {"method": "r²SCAN+U", "program": "dft", "energy_above_hull_meV_per_atom": 36, "magnetic_order": "antiferromagnetic"}, "notes_on_the_results": {"notes": ["The optical frequencies at Γ are without the shift of the longitudinal modes, which takes none above the highest.", "The zone's boundary is listed only where a wave doubles the cell. The softest mode there has 73% of its kinetic energy on In, 15% on O and 13% on Fe, and moves the atoms mostly perpendicular to c.", "The forces are those of its calculated antiferromagnetic order at 0 K.", "The remaining notes are on the crystal's structure and ground state.", "The lowest calculated mixture of competing phases rests on the fitted energy of Fe, with which that metal's compounds are usually off by 0.1 eV for each of its atoms, and seldom by over 0.3. Alloys and other metal-rich compounds of Fe are left out in r²SCAN+U, and one of them might lower the mixture."]}, "run_times": {"this_property": ["r²SCAN+U single point, 35 runs (spin-polarised): from 18 s (14 atoms, 8×8×8 k-mesh) to 4.3 min (28 atoms, 256 k-points) on 16 vCPUs, summing to 1.7 h.", "PBEsol+U single point, 5 runs (14 atoms, spin-polarised): from 7 s (3×3×3 k-mesh, light settings) to 23 s (6×6×6 k-mesh) on 4 vCPUs (AMD EPYC), summing to 63 s.", "PBEsol+U search for the lowest filling of the orbitals, 2 runs (14 atoms, 16 k-points, spin-polarised, light settings): 5 to 14 s each on 4 vCPUs (AMD EPYC).", "PBEsol+U relaxation, 2 runs (14 atoms, spin-polarised): 10 s (200 k-points, 2 steps) and 13 s (5×5×5 k-mesh, 5 steps) on 16 vCPUs (AMD EPYC).", "PBEsol+U single point with band energies (14 atoms, 200 k-points, bands at 70 k-points, spin-polarised): 12 s on 16 vCPUs (AMD EPYC).", "PBEsol+U single point with band energies (14 atoms, 200 k-points, bands at 6 k-points, spin-polarised): 18 s on 4 vCPUs (AMD EPYC).", "PBEsol+U DFPT permittivity and Born charges with their ground state (14 atoms, 200 k-points, further k-points of its own for the field's response, spin-polarised): 1.9 min on 16 vCPUs (AMD EPYC).", "phonopy, phonon spectrum and thermal properties from given force constants (14 atoms): 5 s on 4 vCPUs (AMD EPYC).", "phonopy, phonon density of states from given force constants (14 atoms): 2 s on 4 vCPUs (AMD EPYC).", "phonopy, phonon dispersion from given force constants (14 atoms): 2 s on 4 vCPUs (AMD EPYC).", "Together these used 28 vCPU-hours."]}}